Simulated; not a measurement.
{"formula": "Ba2FeO3Br", "space_group": "P4/nmm", "property": "refractive index and optical absorption", "method": {"name": "r²SCAN+U+rVV10 by independent particles, moved to HSE06's gap, without excitons, local fields, phonons or spin–orbit coupling", "program": "dft", "known_error": "We have no test on magnets, and in our tests on 54 other crystals with direct gaps over 1.2 eV, it missed the refractive index measured below the gap by 3% on average."}, "notes": ["In a magnet one shift for all transitions is crude, and those within an ion's own shell, which colour many such crystals, are missing.", "The onsets share the error of HSE06's gap. In our tests on 44 magnetic insulators of 3d metals, HSE06 missed the measured gap, mostly an edge of absorption, by 0.7 eV on average, and was usually too wide.", "The remaining notes are on the crystal's structure and ground state.", "In our tests on oxides, the gap in r²SCAN with a U missed measured ones by 0.5 eV on average, and was about as often too wide as too narrow.", "r²SCAN+U+rVV10 can choose the wrong magnetic order, or give one to a crystal that really has none."], "caution": "Some of these results are doubtful; see the notes after them.", "values": {"refractive_index_at_long_wavelengths": 2.03, "electronic_permittivity": 4.11, "refractive_index_at_589_nm": 2.09, "refractive_index_at_589_nm_by_polarisation": {"across c": 2.1, "along c": 2.07}, "birefringence_at_long_wavelengths": 0.013, "birefringence_at_589_nm": 0.022, "abbe_number": 23, "onset_of_direct_absorption_at_1_per_μm_eV": 3.94, "onset_above_band_gap_eV": 0.11, "onset_of_direct_absorption_at_10_per_μm_eV": 4.04, "direct_absorption_at_589_nm_per_μm": 0, "efficiency_of_an_ideal_solar_cell_0.5_μm_thick_by_direct_absorption_percent": 0.1}, "structure": {"origin_choice": 2, "cell": {"a": 4.062, "c": 15.767}, "sites": [["Ba", "2c", 0.25, 0.25, 0.0921], ["Ba", "2c", 0.25, 0.25, 0.3309], ["Fe", "2c", 0.25, 0.25, 0.8026], ["O", "2c", 0.25, 0.25, 0.9222], ["O", "4f", 0.75, 0.25, 0.2178], ["Br", "2c", 0.25, 0.25, 0.5768]], "relaxed_in": "r²SCAN+U+rVV10 (U = 2.5 eV on Fe)", "starting_structure": "a calculated one from the Materials Project"}, "ground_state": {"method": "r²SCAN+U+rVV10", "program": "dft", "energy_above_hull_meV_per_atom": 0, "magnetic_order": "antiferromagnetic"}, "notes_on_the_results": {"notes": ["Every transition is moved up by 1.00 eV, which makes the least direct gap 3.85 eV, as in HSE06. That is also its band gap, to within 0.02 eV.", "The transition across r²SCAN+U+rVV10's least direct gap is forbidden or nearly so: its Kane energy 2|p|²/m is under 0.01 eV. The first transition at that point whose mean Kane energy is 1 eV or more lies 1.06 eV higher.", "Some polarisation reaches 1 per μm at 3.93 eV, and at 4.21 eV all of them do, a spread of 0.28 eV. By axis, it is first reached at 3.93 eV across c and 4.21 eV along c.", "Up to 11 eV, the mean ε₂, smoothed by 0.1 eV, has peaks of 3.4 at 5.0 eV and 6.2 at 9.1 eV.", "The order of its spins splits polarisations that the given structure makes alike, so the spread of the onsets is unsure, and the birefringence may owe something to that order."]}, "run_times": {"this_property": ["HSE06 single point with band energies (28 atoms, 18 k-points, bands at 8 k-points, spin-polarised): 59 s on 16 vCPUs (Intel Xeon).", "r²SCAN+U+rVV10 single point with independent-particle optics (28 atoms, 80 k-points, 40-point k-mesh for the optics, 284 bands, k·p interpolation between the k-points, spin-polarised): 11 min on 4 vCPUs (Intel Xeon Platinum 8488C).", "r²SCAN+U+rVV10 single point with independent-particle optics (28 atoms, 80 k-points, 1 k-point for the optics, 109 empty bands, spin-polarised): 12 s on one H100 GPU.", "Together these used 60 vCPU-minutes and 12 s of an H100."]}}